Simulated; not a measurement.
{"series": "Zn(N(CH3)2)* → Zn* + N(CH3)2*, on the clean faces of conductors", "what_changes": "the face", "about": "These values are gathered from the members' own records, and the series may have further members that aren't given here. A pair of members is compared in the methods that have both. The methods disagree on it if two put it in opposite orders, each by more than any stated margin, and it's otherwise too close to tell if one is within that margin. Signs are counted likewise. A percentage is null where the mean size is within the margin. Agreement between methods doesn't show that they're right.", "quantities": [{"quantity": "the reaction's energy, in eV", "methods_and_checks": ["Plane-wave PAW DFT. rev-vdW-DF2 made the structures and vibrations, from starts that learned potentials proposed, and r²SCAN+rVV10, optB88-vdW and RPBE are single points on those structures. optB88-vdW is close kin to rev-vdW-DF2, so their agreement shows little, and RPBE has no dispersion, so it binds large fragments too weakly. A star marks what is adsorbed. Each fragment is alone in its cell on a clean face, where a film that grows is crowded and rough. Energies are electronic, with no zero-point energy unless they say so. Against 9 binding energies of H, O and small molecules on Ru, Rh and Ir, derived from measurements, the mean absolute error was 0.33 eV (29% of the mean size) in rev-vdW-DF2, 0.49 (43%) in r²SCAN+rVV10, 0.33 (29%) in optB88-vdW and 0.29 (25%) in RPBE. In rev-vdW-DF2, all of them were too strong. RPBE's error is mostly that of NH₃ and two alkanes, which it binds too weakly or not at all. In rev-vdW-DF2, 7 differences between them of over 0.2 eV (0.61 on average) were 25% off, and 100% had the right sign. So rev-vdW-DF2 missed our pass mark (0.2 eV and 25%, with differences under 50% off and 85% right in sign). Trends between faces are barely tested. No measured case had a halogen, a precursor or a large ligand, or was on Mo or a compound. In all 26 whole reactions that were checked against tabulated enthalpies (of metal halides, carbonyls and RuO₄), all four methods put the way from the gaseous precursor to the film too far uphill, by a mean 1.6 to 1.9 eV a molecule (47% to 57% of the mean size). Their spread doesn't show this error, and how it's shared among the steps is unknown."], "members": [{"member": "Mo(110)", "rev-vdW-DF2": -0.55, "r²SCAN+rVV10": -0.49, "optB88-vdW": -0.51, "RPBE": -0.41}, {"member": "W(110)", "rev-vdW-DF2": -0.48, "r²SCAN+rVV10": -0.48, "optB88-vdW": -0.44, "RPBE": -0.38}], "agreement": {"margin": 0.05, "all methods but RPBE": {"on_each_member's_sign": {"agree": 2, "disagree": 0}, "on_each_pair's_order": {"agree": 0, "disagree": 0, "too_close_to_tell": 1}}, "all methods": {"on_each_member's_sign": {"agree": 2, "disagree": 0}, "on_each_pair's_order": {"agree": 0, "disagree": 0, "too_close_to_tell": 1}}, "r²SCAN+rVV10 against rev-vdW-DF2": {"on_each_member's_sign": {"agree": 2, "disagree": 0}, "on_each_pair's_order": {"agree": 0, "disagree": 0, "too_close_to_tell": 1}, "mean_difference": 0.03, "mean_absolute_difference_as_percent_of_the_mean_size": 5.8, "mean_absolute_difference_in_changes_between_members_as_percent_of_their_mean_size": 85.7}, "optB88-vdW against rev-vdW-DF2": {"on_each_member's_sign": {"agree": 2, "disagree": 0}, "on_each_pair's_order": {"agree": 1, "disagree": 0}, "mean_difference": 0.04, "mean_absolute_difference_as_percent_of_the_mean_size": 7.8, "mean_absolute_difference_in_changes_between_members_as_percent_of_their_mean_size": 0.0}, "RPBE against rev-vdW-DF2": {"on_each_member's_sign": {"agree": 2, "disagree": 0}, "on_each_pair's_order": {"agree": 0, "disagree": 0, "too_close_to_tell": 1}, "mean_difference": 0.12, "mean_absolute_difference_as_percent_of_the_mean_size": 23.3, "mean_absolute_difference_in_changes_between_members_as_percent_of_their_mean_size": 57.1}}}, {"quantity": "the barrier, as the rise from the reactants to the highest of them, the top and the products, in eV", "methods_and_checks": ["Plane-wave PAW DFT. rev-vdW-DF2 made the structures and vibrations, from starts that learned potentials proposed, and r²SCAN+rVV10, optB88-vdW and RPBE are single points on those structures. optB88-vdW is close kin to rev-vdW-DF2, so their agreement shows little, and RPBE has no dispersion, so it binds large fragments too weakly. A star marks what is adsorbed. Each fragment is alone in its cell on a clean face, where a film that grows is crowded and rough. Energies are electronic, with no zero-point energy unless they say so. Against 15 barriers of small molecules on Ru, Rh, Ir and NiAl, derived from measurements (three are those of functionals that match molecular beams, one of them RPBE), the mean absolute error was 0.41 eV (46% of the mean size) in rev-vdW-DF2, 0.50 (55%) in r²SCAN+rVV10, 0.35 (39%) in optB88-vdW and 0.16 (18%) in RPBE. On average rev-vdW-DF2 put the 7 from the gas 0.56 eV (77%) too low, the 5 splittings on the surface 0.29 eV (31%) too low and the 3 recombinations 0.28 eV (22%) too high. In rev-vdW-DF2, 29 differences between them of over 0.2 eV (0.87 on average) were 58% off, and 86% had the right sign. So rev-vdW-DF2 missed our pass mark (0.2 eV and 25%, with differences under 50% off and 85% right in sign). RPBE met it. Trends between faces are barely tested. No measured case had a halogen, a precursor or a large ligand, or was on Mo or a silicide. In all 26 whole reactions that were checked against tabulated enthalpies (of metal halides, carbonyls and RuO₄), all four methods put the way from the gaseous precursor to the film too far uphill, by a mean 1.6 to 1.9 eV a molecule (47% to 57% of the mean size). Their spread doesn't show this error, and how it's shared among the steps is unknown."], "members": [{"member": "Mo(110)", "note": "On a rigid slab the saddle has no imaginary mode, so its lowest one is left out of the rates. ", "rev-vdW-DF2": 0.04, "r²SCAN+rVV10": 0.12, "optB88-vdW": 0.03, "RPBE": 0.02}, {"member": "W(110)", "rev-vdW-DF2": 0.06, "r²SCAN+rVV10": 0.16, "optB88-vdW": 0.06, "RPBE": 0.05}], "agreement": {"margin": 0.05, "all methods but RPBE": {"on_each_member's_sign": {"agree": 1, "disagree": 0, "too_close_to_tell": 1}, "on_each_pair's_order": {"agree": 0, "disagree": 0, "too_close_to_tell": 1}}, "all methods": {"on_each_member's_sign": {"agree": 0, "disagree": 0, "too_close_to_tell": 2}, "on_each_pair's_order": {"agree": 0, "disagree": 0, "too_close_to_tell": 1}}, "r²SCAN+rVV10 against rev-vdW-DF2": {"on_each_member's_sign": {"agree": 1, "disagree": 0, "too_close_to_tell": 1}, "on_each_pair's_order": {"agree": 0, "disagree": 0, "too_close_to_tell": 1}, "mean_difference": 0.09, "mean_absolute_difference_as_percent_of_the_mean_size": null, "mean_absolute_difference_in_changes_between_members_as_percent_of_their_mean_size": null}, "optB88-vdW against rev-vdW-DF2": {"on_each_member's_sign": {"agree": 1, "disagree": 0, "too_close_to_tell": 1}, "on_each_pair's_order": {"agree": 0, "disagree": 0, "too_close_to_tell": 1}, "mean_difference": -0.005, "mean_absolute_difference_as_percent_of_the_mean_size": null, "mean_absolute_difference_in_changes_between_members_as_percent_of_their_mean_size": null}, "RPBE against rev-vdW-DF2": {"on_each_member's_sign": {"agree": 0, "disagree": 0, "too_close_to_tell": 2}, "on_each_pair's_order": {"agree": 0, "disagree": 0, "too_close_to_tell": 1}, "mean_difference": -0.015, "mean_absolute_difference_as_percent_of_the_mean_size": null, "mean_absolute_difference_in_changes_between_members_as_percent_of_their_mean_size": null}}}]}